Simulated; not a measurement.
{"series": "Co(tmeda)(C2H4)Cl* (tmeda is tetramethylethylenediamine, C6H16N2), on the clean faces of conductors", "what_changes": "the face", "about": "These values are gathered from the members' own records, and the series may have further members that aren't given here. A pair of members is compared in the methods that have both. The methods disagree on it if two put it in opposite orders, each by more than any stated margin, and it's otherwise too close to tell if one is within that margin. Signs are counted likewise. A percentage is null where the mean size is within the margin. Agreement between methods doesn't show that they're right.", "quantities": [{"quantity": "the energy of Co(solid) + 8 CH4(g) + 2 NH3(g) + HCl(g) → Co(tmeda)(C2H4)Cl* + 9.5 H2(g), in eV", "methods_and_checks": ["Plane-wave PAW DFT. rev-vdW-DF2 made the structures and vibrations, from starts that learned potentials proposed, and r²SCAN+rVV10, optB88-vdW and RPBE are single points on those structures. optB88-vdW is close kin to rev-vdW-DF2, so their agreement shows little, and RPBE has no dispersion, so it binds large fragments too weakly. A star marks what is adsorbed. Each fragment is alone in its cell on a clean face, where a film that grows is crowded and rough. Energies are electronic, with no zero-point energy unless they say so. Against 9 binding energies of H, O and small molecules on Ru, Rh and Ir, derived from measurements, the mean absolute error was 0.33 eV (29% of the mean size) in rev-vdW-DF2, 0.49 (43%) in r²SCAN+rVV10, 0.33 (29%) in optB88-vdW and 0.29 (25%) in RPBE. In rev-vdW-DF2, all of them were too strong. RPBE's error is mostly that of NH₃ and two alkanes, which it binds too weakly or not at all. In rev-vdW-DF2, 7 differences between them of over 0.2 eV (0.61 on average) were 25% off, and 100% had the right sign. So rev-vdW-DF2 missed our pass mark (0.2 eV and 25%, with differences under 50% off and 85% right in sign). Trends between faces are barely tested. No measured case had a halogen, a precursor or a large ligand, or was on Mo or a compound. In all 26 whole reactions that were checked against tabulated enthalpies (of metal halides, carbonyls and RuO₄), all four methods put the way from the gaseous precursor to the film too far uphill, by a mean 1.6 to 1.9 eV a molecule (47% to 57% of the mean size). Their spread doesn't show this error, and how it's shared among the steps is unknown."], "members": [{"member": "Co(0001)", "note": "It changes the cell's moment by +0.6 μB in rev-vdW-DF2, but by +2.7 in r²SCAN+rVV10, so their magnetic states may differ. In DFT 4 of its 5 starts didn't stay whole, and the lowest of those became Co(tmeda)(C2H4)* + Cl*, so this minimum may be a high and short-lived one, whose energy is no guide to how strongly the face binds it.", "rev-vdW-DF2": 5.27, "r²SCAN+rVV10": 5.49, "optB88-vdW": 5.08, "RPBE": 9.95}, {"member": "CoAl(110)", "note": "It has a moment, but r²SCAN+rVV10 would make the whole slab a magnet. So that method ran without spin, and its energy includes rev-vdW-DF2's change with spin, of -0.20 eV. It has a pose 0.33 eV lower in rev-vdW-DF2 that counts as broken, though its Co–Cl distance is only 2.91 Å, so its energy depends on where a bond is taken to end. The solid metal has r²SCAN+rVV10's own change with spin, which is larger than rev-vdW-DF2's. So no energy against it is given in that method where the surface takes rev-vdW-DF2's. In DFT 2 of its 6 starts didn't stay whole, and the lowest of those became Co(tmeda)(C2H4)* + Cl*, so this minimum may be a high and short-lived one, whose energy is no guide to how strongly the face binds it.", "rev-vdW-DF2": 5.2, "optB88-vdW": 5.04, "RPBE": 9.33}], "agreement": {"margin": 0.05, "all methods but RPBE": {"on_each_member's_sign": {"agree": 2, "disagree": 0}, "on_each_pair's_order": {"agree": 0, "disagree": 0, "too_close_to_tell": 1}}, "all methods": {"on_each_member's_sign": {"agree": 2, "disagree": 0}, "on_each_pair's_order": {"agree": 0, "disagree": 0, "too_close_to_tell": 1}}, "optB88-vdW against rev-vdW-DF2": {"on_each_member's_sign": {"agree": 2, "disagree": 0}, "on_each_pair's_order": {"agree": 0, "disagree": 0, "too_close_to_tell": 1}, "mean_difference": -0.175, "mean_absolute_difference_as_percent_of_the_mean_size": 3.3, "mean_absolute_difference_in_changes_between_members_as_percent_of_their_mean_size": 42.9}, "RPBE against rev-vdW-DF2": {"on_each_member's_sign": {"agree": 2, "disagree": 0}, "on_each_pair's_order": {"agree": 1, "disagree": 0}, "mean_difference": 4.4, "mean_absolute_difference_as_percent_of_the_mean_size": 84.1, "mean_absolute_difference_in_changes_between_members_as_percent_of_their_mean_size": 785.7}}}]}